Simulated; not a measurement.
{"formula": "Ge2AsS2", "space_group": "C2/m", "property": "surface energy and work function", "of": {"face": "(2 0 -1)", "termination": "S, with As at 0.39 Å beneath it as cut"}, "method": {"name": "r²SCAN+rVV10 on a slab", "program": "dft", "known_error": "In our r²SCAN tests, work functions were 0.2 eV too low on average and up to 0.7 (37 faces of 16 crystals), and five elements' mean surface energies within 21% of measurement; compounds' are untested."}, "notes": ["The surface stress is rough: in our test on one face of a metal, it went from 0.8 to 1.9 N/m with the mesh and the thickness.", "Layers, chains or molecules can stay where the learned potential left them, with forces under the limit, so the outer atoms' moves are unsure.", "The cut breaks 5.1 As–As (2.42 Å), 5.1 Ge–As (2.53 Å) and 5.1 Ge–S (2.69 Å) bonds per nm², for the two new faces together.", "The slab is bare and stoichiometric. A learned potential (PET-OMat) chose its cut and starting positions, from which r²SCAN+rVV10 relaxed it, with its middle held. A reconstruction may have been missed, and no other thickness was tried."], "caution": "Some of these results are doubtful; see the notes after them.", "structure": {"cell": {"a": 19.172, "b": 3.482, "c": 7.141, "beta": 97.17}, "sites": [["Ge", "4i", 0.1053, 0, 0.3783], ["Ge", "4i", 0.3371, 0, 0.0869], ["As", "4i", 0.2378, 0, 0.3831], ["S", "4i", 0.0969, 0, 0.759], ["S", "4i", 0.4273, 0, 0.8272]], "relaxed_in": "r²SCAN+rVV10", "starting_structure": "a calculated one from the Alexandria database", "slab": {"atoms": 60, "thickness_A": 18.2, "surface_cell": {"a": 6.96, "b": 11.35, "gamma": 81.2}}}, "values": {"surface_energy_J_per_m2": null, "work_function_eV": 5.32, "tensile_surface_stress_averaged_over_directions_N_per_m": 0.8, "outer_atoms_move_out_from_slab_middle_A": {"S": -0.53}}, "ground_state": {"method": "r²SCAN+rVV10", "program": "dft", "energy_above_hull_meV_per_atom": 197, "magnetic_order": "none"}, "notes_on_the_results": {"notes": ["Relaxed in a learned potential, the crystal would itself distort in this face's cell. That may have lowered the surface energy by up to 0.21 J/m², so it isn't given as a value. The slab's free planes may have distorted too, so its other values are less sure.", "Relaxing forms new Ge–As bonds of 2.41 Å in place of severed ones.", "It moves As atoms by up to 1.8 Å, so the values are of a face that has rearranged, and may no longer end as it was cut.", "The final run, on a finer mesh than the relaxation's, leaves forces of up to 0.08 eV/Å, so the moves are rough.", "The remaining notes are on the crystal's structure and ground state.", "Started from a learned potential's guess instead, DFT relaxes the crystal into another form, with space group C2/m and 22.35 Å³ per atom, which is 44 meV per atom lower, and which the energy above the hull doesn't count."]}, "run_times": {"this_property": ["The learned potential PET-OMat, first guess at the structure, which DFT may not use (10 atoms): 14 s on 4 vCPUs (AMD EPYC).", "The learned potential PET-OMat, screening and relaxations of candidate slabs, 3 runs (at most 112 atoms): from 52 s (1 face) to 6.2 min (14 faces) on 16 vCPUs (AMD EPYC), summing to 8.6 min.", "r²SCAN+rVV10 relaxation in a fixed cell, 4 runs (cell with vacuum): from 55 s (20 atoms, 66 k-points, 15 steps) to 3.8 min (60 atoms, 24 k-points, 11 steps) on 16 vCPUs (AMD EPYC), summing to 7.6 min.", "r²SCAN+rVV10 single point, 7 runs: from 20 s (20 atoms, 128 k-points, cell with vacuum) to 84 s (60 atoms, 40 k-points, cell with vacuum) on 16 vCPUs (AMD EPYC), summing to 5.3 min.", "Together these used 5.8 vCPU-hours.", "These runs were for 4 cuts of its faces together."]}}